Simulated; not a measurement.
{"formula": "CmV(PO4)2", "space_group": "C2", "property": "magnetic ground state among collinear orders", "method": {"name": "r²SCAN+U (U = 1 eV on V)", "program": "dft", "known_error": "On oxides and halides with a U in our tests, it told rightly whether a magnet has a net moment or is an antiferromagnet in 158 of 184, missed measured ordered moments by 0.3 μB on average, and gave an order to 10 of 11 that really have none."}, "notes": ["The moments are spins alone, and a site's is that within a sphere whose radius is about 0.4 of its atom's shortest bond.", "The values with spin–orbit coupling rest on a further run, with no atom moved and the spins started along c. All the others leave it out.", "Nearly all the compounds of Cm from which the hull is built are copies of like elements' compounds, so a missing competing phase is likelier than usual.", "In our tests on oxides, the gap in r²SCAN with a U missed measured ones by 0.5 eV on average, and was about as often too wide as too narrow."], "caution": "Some of these results are doubtful; see the notes after them.", "structure": {"cell": {"a": 7.857, "b": 5.233, "c": 7.129, "beta": 92.96}, "sites": [["Cm", "2a", 0, 0, 0], ["V", "2b", 0, 0.951, 0.5], ["P", "4c", 0.1334, 0.445, 0.2738], ["O", "4c", 0.0048, 0.222, 0.2952], ["O", "4c", 0.041, 0.7061, 0.27], ["O", "4c", 0.2071, 0.3941, 0.0811], ["O", "4c", 0.2399, 0.9365, 0.5591]], "relaxed_in": "r²SCAN+U (U = 1 eV on V)", "starting_structure": "a guess, made by putting other elements into another crystal's structure, with its cell estimated from like compounds, by learned potentials and a fit to DFT's volumes"}, "values": {"magnetic_order": "antiferromagnetic", "kind_of_order_is_decided_in_this_method": false, "net_moment_μB_per_formula_unit": 0.0, "site_moments_μB": {"Cm": [6.5, -6.5], "V": [1.51, -1.51]}, "with_spin_orbit": {"sizes_of_spin_moments_μB": {"Cm": 6.32, "V": 1.51}}, "without_it_on_the_same_k_points": {"sizes_of_spin_moments_μB": {"Cm": 6.5, "V": 1.51}}, "list_of_orders": [{"order": "the ground state's order (spins opposed in all of the Cm–V pairs at 3.58 Å, all of the Cm–Cm pairs at 4.72 Å and none of the Cm–V pairs at 5.68 Å)", "energy_meV_per_magnetic_atom": -5.1}, {"order": "spins opposed in all of the Cm–V pairs at 3.58 Å, half of the Cm–Cm pairs at 4.72 Å and half of the Cm–V pairs at 5.68 Å", "energy_meV_per_magnetic_atom": -5.0}, {"order": "Cm opposed to V (spins opposed in all of the Cm–V pairs at 3.58 Å, none of the Cm–Cm pairs at 4.72 Å and all of the Cm–V pairs at 5.68 Å)", "energy_meV_per_magnetic_atom": -4.7}, {"order": "parallel spins", "energy_meV_per_magnetic_atom": 0}]}, "ground_state": {"method": "r²SCAN+U", "program": "dft", "energy_above_hull_meV_per_atom": 26}, "notes_on_the_results": {"notes": ["By their coarse meshes of k-points, the list's energies can be several meV off.", "The magnetic order is undecided, since the lowest states are too close to rank with confidence. One of them has a net moment of 5.0 μB per formula unit, and the values are for another. Spins are opposed in all of the Cm–V pairs at 3.57 Å and in all of the Cm–Cm pairs at 4.72 Å. The spins form alternating (1 0 −1) layers, 2.7 Å apart.", "This is the lowest state found from ten collinear starts. The list's distances and energies, per Cm or V atom, are from rougher runs with fewer k-points, on the structure relaxed from parallel spins. With the two compared states relaxed and with the full k-points, this state lies 5.3 meV per Cm or V atom below parallel spins. The gap depends on the order: in r²SCAN+U and on the same k-points, another state, with a net moment of 5.0 μB per formula unit, has a gap that is 0.06 eV narrower. The list leaves out further states, from −2.7 up.", "The electrons with a U may settle in several states, and this is the lowest that a search found in this cell."]}}